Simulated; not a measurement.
{"formula": "Ba4MgAu3", "space_group": "Pmm2", "property": "relaxed structure and formation energy", "method": {"name": "r²SCAN", "program": "dft", "known_error": "On alloys and other crystals with few anions or none in our tests, it missed measured formation enthalpies by 0.05 eV per atom and volumes by 1.5% on average. Its competing phases and elements may have used any of our builds. Put on one zero, their energies agreed within 0.13 meV per atom in nine of ten, but about one magnetic run in fifty ended in another state."}, "notes": ["A learned potential took the relaxation's first steps, and DFT finished it. No distortion of lower symmetry was looked for, except any that an order of spins or orbitals brings, so the crystal may be unstable against one.", "The values with spin–orbit coupling rest on a further run, with no atom moved. All the others leave it out.", "The hull is built from a list of measured and predicted phases of these elements, in the same method. Most of those were relaxed by a learned potential and then loosely by DFT, which in a few left the potential's cell as it was.", "In our tests the cohesive energies of 22 transition metals missed by 0.4 eV per atom on average, and a compound carries its elements' errors in proportion.", "The states at the Fermi level are averaged over about 0.1 eV.", "A label such as Ba1 counts that element's sites, in the structure's order.", "The formation energy is relative to bcc Ba, hcp Mg and fcc Au.", "Our list of phases has no other structure of this formula, so none was compared."], "structure": {"cell": {"a": 4.634, "b": 4.89, "c": 12.742}, "sites": [["Ba", "1a", 0, 0, 0], ["Ba", "1b", 0, 0.5, 0.2528], ["Ba", "1c", 0.5, 0, 0.4704], ["Ba", "1d", 0.5, 0.5, 0.7747], ["Mg", "1a", 0, 0, 0.6788], ["Au", "1b", 0, 0.5, 0.5685], ["Au", "1c", 0.5, 0, 0.2015], ["Au", "1d", 0.5, 0.5, 0.0509]], "relaxed_in": "r²SCAN", "before_relaxation": {"source": "a calculated one from the Alexandria database", "space_group": "Pmm2", "cell": {"a": 4.688, "b": 4.916, "c": 12.776}, "sites": [["Ba", "1a", 0, 0, 0], ["Ba", "1b", 0, 0.5, 0.2586], ["Ba", "1c", 0.5, 0, 0.4749], ["Ba", "1d", 0.5, 0.5, 0.7759], ["Mg", "1a", 0, 0, 0.6828], ["Au", "1b", 0, 0.5, 0.5704], ["Au", "1c", 0.5, 0, 0.2039], ["Au", "1d", 0.5, 0.5, 0.0539]]}}, "values": {"formation_energy_eV_per_atom": -0.584, "energy_above_hull_meV_per_atom": 46, "cohesive_energy_eV_per_atom": 3.1, "band_gap_eV": 0.0, "states_at_fermi_level_per_eV_per_atom": 0.72, "unenhanced_sommerfeld_coefficient_mJ_per_K2_per_mol_of_atoms": 1.7, "density_g_per_cm3": 6.7, "volume_Å3_per_atom": 36.09, "magnetic_order": "none", "formation_energy_with_spin_orbit_eV_per_atom": -0.582, "band_gap_with_spin_orbit_eV": 0.0, "states_at_fermi_level_with_spin_orbit_per_eV_per_atom": 0.72, "dimensions_of_bonding": 3, "is_polar": true, "nearest_neighbours_Å": {"Mg–Au": 2.82, "Au–Au": 3.11, "Ba–Au": 3.43}, "neighbours": {"Ba1": "6 Au (4 at 3.43 and 2 at 3.46 Å), 6 Ba (2 at 4.04 and 4 at 4.43 Å) and 1 Mg at 4.09 Å", "Ba2": "7 Au (4 at 3.43, 2 at 3.46 and 1 at 4.02 Å) and 6 Ba (2 at 4.04 and 4 at 4.36 Å)", "Ba3": "5 Au (1 at 3.43 and 4 at 3.59 Å), 2 Mg at 3.52 Å and 4 Ba at 4.36 Å", "Ba4": "3 Au (2 at 3.50 and 1 at 3.52 Å), 4 Mg at 3.58 Å and 4 Ba at 4.43 Å", "Mg": "2 Au at 2.82 Å (120° apart) and 7 Ba (2 at 3.52, 4 at 3.58 and 1 at 4.09 Å)", "Au1": "2 Mg at 2.82 Å (120° apart) and 7 Ba (2 at 3.50, 4 at 3.59 and 1 at 4.02 Å)", "Au2 and Au3": "2 Au at 3.11 Å (104° apart) and 7 Ba at 3.43 to 3.52 Å"}, "lowest_mixture_of_other_formulas": [{"formula": "Ba3Au2", "space_group": "R-3", "share_of_atoms": 0.625, "formation_energy_eV_per_atom": -0.657, "structure_is_from": "the Materials Project"}, {"formula": "BaMg2Au", "space_group": "Cmcm", "share_of_atoms": 0.25, "formation_energy_eV_per_atom": -0.483, "structure_is_from": "OQMD"}, {"formula": "BaAu", "space_group": "Pnma", "share_of_atoms": 0.125, "formation_energy_eV_per_atom": -0.789, "structure_is_from": "the Materials Project"}], "energy_above_that_mixture_meV_per_atom": 46}, "notes_on_the_results": {"notes": ["The relaxed crystal is itself among the listed phases, one from Alexandria.", "No lower state came from starting with parallel spins."]}, "run_times": {"relaxation_and_ground_state": ["The learned potential PET-MAD, first guess at the structure, which DFT may not use (8 atoms): 13 s on 4 vCPUs (AMD EPYC).", "r²SCAN single point, 4 runs (8 atoms): from 16 s (120 k-points, light settings) to 59 s (120 k-points, spin-polarised, light settings) on 4 vCPUs (AMD EPYC), summing to 3.0 min.", "r²SCAN relaxation, 2 runs (8 atoms): 18 s (128 k-points, 7 steps) and 29 s (324 k-points, 5 steps) on 16 vCPUs (AMD EPYC).", "r²SCAN single point with band energies (8 atoms, 168 k-points, bands at 156 k-points): 14 s on 16 vCPUs (AMD EPYC).", "r²SCAN single point with density of states (8 atoms, 72 k-points, 576-point k-mesh for the density of states): 14 s on 16 vCPUs (AMD EPYC).", "r²SCAN+SOC single point with density of states (8 atoms, 72 k-points, 576-point k-mesh for the density of states): 41 s on 16 vCPUs (AMD EPYC).", "Together these used 44 vCPU-minutes."]}}